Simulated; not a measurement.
{"formula": "CeCuS2", "space_group": "P2_1/c", "property": "orbital make-up of the electronic states", "method": {"name": "r²SCAN, with Löwdin's projections of the states", "program": "our DFT code", "known_error": "In our tests on 61 crystals, our DFT code and VASP agreed within 0.05 eV on a centre and 1 point on a share nine times in ten, but another choice of orbitals often changes a share by 10 to 60% of itself, and typically moves a centre by 0.1 eV, or by 0.3 for an early metal's d and 0.7 for a metal's p."}, "notes": ["Our DFT code projects the states on free atoms' orbitals, made orthogonal by Löwdin's method, and our own script averages over energy, so counts and shares are approximate.", "A shell's centre is the mean energy of the middle 80% of its filled states, over all its element's atoms, and its marks are the means around their 10% and 90% points. Its count includes its share of the bonds, so a formally empty shell has one too.", "Energies are from the valence-band top, and states are counted down to −12 eV, or −17 for Ce 5d and S 3p. A shell may have gaps between its marks, so its centre is a mean and needn't be a level. Weight in a distant band can pull a mark far out, and the centre too.", "The shares of the highest filled and the lowest empty state are means over any states that are degenerate with them. Those within 0.3 eV can differ, since a flatter band nearby can outweigh that state.", "The rest of the states lies in shells that aren't named, such as most elements' outer s, or in no orbital, as between the atoms. Most metals' empty p shells aren't projected on, so their neighbours' counts and shares take in part of that weight.", "The d shell of Ce is wide enough to take in part of the neighbours' states, so its weight in the filled states can be too high.", "These states are calculated without spin–orbit coupling, which would split Ce 4f.", "The remaining notes are on the crystal's structure and ground state.", "A real form can lie above another if it is made at high pressure or temperature. DFT can also misrank two forms, as r²SCAN puts rutile above anatase, and hcp Co above bcc.", "r²SCAN leaves the 4f electron of trivalent Ce at the Fermi level, which can make an insulator a metal. A partly filled 4f shell has several states in r²SCAN, and a calculation can end in one that is up to 0.1 eV per atom above the lowest.", "Beside the open 4f shell of trivalent Ce, Eu or Yb, the gap in r²SCAN usually opens at the 4f levels, and was 4 to 8 times too narrow in our tests on five oxides.", "r²SCAN can choose the wrong magnetic order, or give one to a crystal that really has none."], "caution": "The crystal's structure or ground state is in some doubt; see the notes after the results.", "structure": {"cell": {"a": 6.567, "b": 7.232, "c": 6.875, "beta": 98.09}, "sites": [["Ce", "4e", 0.1907, 0.0533, 0.3038], ["Cu", "4e", 0.4241, 0.66, 0.4493], ["S", "4e", 0.0897, 0.7257, 0.4981], ["S", "4e", 0.4151, 0.1171, 0.7229]], "relaxed_in": "r²SCAN", "starting_structure": "a measured one from the Crystallography Open Database"}, "values": {"filled_shells": {"Ce 5d": {"electrons_per_atom": 1.8, "centre_eV": null, "lower_mark_eV": null, "upper_mark_eV": -1.9}, "Ce 4f": {"electrons_per_atom": 1.2, "centre_eV": -0.41, "lower_mark_eV": -2.7, "upper_mark_eV": -0.1}, "Cu 3d": {"electrons_per_atom": 9.7, "centre_eV": -2.82, "lower_mark_eV": -4.6, "upper_mark_eV": -1.6}, "S 3p": {"electrons_per_atom": 4.7, "centre_eV": -3.91, "lower_mark_eV": -5.7, "upper_mark_eV": -1.7}}, "shares_within_0.3_eV_of_the_valence_band_top_percent": {"Ce 4f": 96, "S 3p": 2, "Ce 5d": 1, "Cu 3d": 1, "the rest": 1}, "shares_within_0.3_eV_of_the_conduction_band_bottom_percent": {"Ce 4f": 88, "Ce 5d": 7, "S 3p": 1, "Cu 3d": 1, "the rest": 3}, "shares_of_the_highest_filled_state_percent": {"Ce 4f": 87, "S 3p": 10, "Cu 3d": 2, "Ce 5d": 1}, "shares_of_the_lowest_empty_state_percent": {"Ce 4f": 65, "Ce 5d": 20, "Cu 3d": 2, "S 3p": 2, "the rest": 11}, "other_spins_edge_below_the_valence_band_top_eV": 0.79, "other_spins_edge_above_the_conduction_band_bottom_eV": 0.23, "top_and_bottom_have_opposite_spins": false}, "ground_state": {"method": "r²SCAN", "program": "our DFT code", "energy_above_hull_meV_per_atom": 8, "magnetic_order": "ferromagnetic", "kind_of_order_is_decided_in_this_method": false}, "notes_on_the_results": {"notes": ["Part of Ce 5d lies far down, among the s bands, which pull its lower mark down to −12.7 eV, and can pull its centre too, which comes out at −4.80 eV, so neither is given as a value.", "The remaining notes are on the crystal's structure and ground state.", "The crystal lies 8 meV per atom above another structure of this formula, one from Alexandria in space group Pnma.", "The magnetic order is undecided, since the lowest states are too close to rank with confidence.", "The gap depends on the order: in r²SCAN and on the same k-points, another state, with opposed spins and no net moment, has a gap that is 0.11 eV wider."]}, "run_times": {"this_property": ["Our DFT code, r²SCAN single point with density of states (16 atoms, 100 k-points, 576-point k-mesh for the density of states, spin-polarised): 5.8 min on 16 vCPUs (AMD EPYC)."]}}